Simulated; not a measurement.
{"formula": "C13H17N3OS", "space_group": "P-1", "property": "electric field gradients and quadrupole couplings", "method": {"name": "r²SCAN+rVV10", "program": "dft", "known_error": "In our tests on 74 crystals, 83 quadrupole couplings of various elements lay typically 10% from the measured ones, and within 25% four times in five, though small ones can be far off."}, "notes": ["The gradients are for atoms at rest. Vzz is the tensor's principal value of largest size. A coupling is the size of eQVzz/h, for the isotope's tabulated quadrupole moment Q (Stone, IAEA, INDC(NDS)-0833, 2021). A site's number counts its element's sites in the structure's order.", "Our tests had no ²H, and no ¹⁴N in a molecule. Where water or a CH₃, NH₃ or NH₄ group turns, a measured coupling is an average, and can be far smaller.", "The remaining notes are on the crystal's structure and ground state.", "In a crystal of molecules, the gap in r²SCAN+rVV10 was typically 35 to 45% narrower than by G₀W₀ in our tests."], "caution": "Some of these results are doubtful; see the notes after them.", "values": {"sites": {"C1": {"Vzz_1e21_V_per_m2": 2.07, "asymmetry": 0.25}, "C2": {"Vzz_1e21_V_per_m2": 3.6, "asymmetry": 0.2}, "C3": {"Vzz_1e21_V_per_m2": 2.87, "asymmetry": 0.07}, "C4": {"Vzz_1e21_V_per_m2": -2.92, "asymmetry": 0.95}, "C5": {"Vzz_1e21_V_per_m2": 2.65, "asymmetry": 0.18}, "C6": {"Vzz_1e21_V_per_m2": 2.08, "asymmetry": 0.12}, "C7": {"Vzz_1e21_V_per_m2": 3.77, "asymmetry": 0.24}, "C8": {"Vzz_1e21_V_per_m2": -2.14, "asymmetry": 0.51}, "C9": {"Vzz_1e21_V_per_m2": 2.17, "asymmetry": 0.34}, "C10": {"Vzz_1e21_V_per_m2": 2.47, "asymmetry": 0.14}, "C11": {"Vzz_1e21_V_per_m2": -1.43, "asymmetry": 0.13}, "C12": {"Vzz_1e21_V_per_m2": 2.39, "asymmetry": 0.13}, "C13": {"Vzz_1e21_V_per_m2": -2.78, "asymmetry": 0.17}, "H1": {"Vzz_1e21_V_per_m2": 2.82, "asymmetry": 0.05, "isotope": "2H", "quadrupole_coupling_size_MHz": 0.195, "highest_NQR_line_MHz": 0.149}, "H2": {"Vzz_1e21_V_per_m2": 2.72, "asymmetry": 0.05, "isotope": "2H", "quadrupole_coupling_size_MHz": 0.188, "highest_NQR_line_MHz": 0.143}, "H3": {"Vzz_1e21_V_per_m2": 2.73, "asymmetry": 0.06, "isotope": "2H", "quadrupole_coupling_size_MHz": 0.188, "highest_NQR_line_MHz": 0.144}, "H4": {"Vzz_1e21_V_per_m2": 2.5, "asymmetry": 0.08, "isotope": "2H", "quadrupole_coupling_size_MHz": 0.173, "highest_NQR_line_MHz": 0.133}, "H5": {"Vzz_1e21_V_per_m2": 2.53, "asymmetry": 0.06, "isotope": "2H", "quadrupole_coupling_size_MHz": 0.175, "highest_NQR_line_MHz": 0.134}, "H6": {"Vzz_1e21_V_per_m2": 2.76, "asymmetry": 0.04, "isotope": "2H", "quadrupole_coupling_size_MHz": 0.191, "highest_NQR_line_MHz": 0.145}, "H7": {"Vzz_1e21_V_per_m2": 2.71, "asymmetry": 0.07, "isotope": "2H", "quadrupole_coupling_size_MHz": 0.187, "highest_NQR_line_MHz": 0.143}, "H8": {"Vzz_1e21_V_per_m2": 2.78, "asymmetry": 0.03, "isotope": "2H", "quadrupole_coupling_size_MHz": 0.192, "highest_NQR_line_MHz": 0.146}, "H9": {"Vzz_1e21_V_per_m2": 2.61, "asymmetry": 0.08, "isotope": "2H", "quadrupole_coupling_size_MHz": 0.18, "highest_NQR_line_MHz": 0.139}, "H10": {"Vzz_1e21_V_per_m2": 2.56, "asymmetry": 0.07, "isotope": "2H", "quadrupole_coupling_size_MHz": 0.177, "highest_NQR_line_MHz": 0.136}, "H11": {"Vzz_1e21_V_per_m2": 2.78, "asymmetry": 0.09, "isotope": "2H", "quadrupole_coupling_size_MHz": 0.192, "highest_NQR_line_MHz": 0.148}, "H12": {"Vzz_1e21_V_per_m2": 2.52, "asymmetry": 0.06, "isotope": "2H", "quadrupole_coupling_size_MHz": 0.174, "highest_NQR_line_MHz": 0.133}, "H13": {"Vzz_1e21_V_per_m2": 2.95, "asymmetry": 0.06, "isotope": "2H", "quadrupole_coupling_size_MHz": 0.204, "highest_NQR_line_MHz": 0.156}, "H14": {"Vzz_1e21_V_per_m2": 2.7, "asymmetry": 0.07, "isotope": "2H", "quadrupole_coupling_size_MHz": 0.187, "highest_NQR_line_MHz": 0.143}, "H15": {"Vzz_1e21_V_per_m2": 2.92, "asymmetry": 0.07, "isotope": "2H", "quadrupole_coupling_size_MHz": 0.202, "highest_NQR_line_MHz": 0.155}, "H16": {"Vzz_1e21_V_per_m2": 2.59, "asymmetry": 0.08, "isotope": "2H", "quadrupole_coupling_size_MHz": 0.179, "highest_NQR_line_MHz": 0.138}, "H17": {"Vzz_1e21_V_per_m2": 2.72, "asymmetry": 0.05, "isotope": "2H", "quadrupole_coupling_size_MHz": 0.188, "highest_NQR_line_MHz": 0.143}, "O": {"Vzz_1e21_V_per_m2": -18.6, "asymmetry": 0.87, "isotope": "17O", "quadrupole_coupling_size_MHz": 11.5, "highest_NQR_line_MHz": 3.11}, "N1": {"Vzz_1e21_V_per_m2": -11.1, "asymmetry": 0.04, "Vzz_axis": "at 71° to its shortest bond (to C)", "isotope": "14N", "quadrupole_coupling_size_MHz": 5.5, "highest_NQR_line_MHz": 4.18}, "N2": {"Vzz_1e21_V_per_m2": -7.07, "asymmetry": 0.47, "Vzz_axis": "at 52° to its shortest bond (to C)", "isotope": "14N", "quadrupole_coupling_size_MHz": 3.49, "highest_NQR_line_MHz": 3.03}, "N3": {"Vzz_1e21_V_per_m2": -7.64, "asymmetry": 0.06, "Vzz_axis": "at 88° to its shortest bond (to C)", "isotope": "14N", "quadrupole_coupling_size_MHz": 3.77, "highest_NQR_line_MHz": 2.89}, "S": {"Vzz_1e21_V_per_m2": -23.2, "asymmetry": 0.8, "isotope": "33S", "quadrupole_coupling_size_MHz": 39.0, "highest_NQR_line_MHz": 21.5}}}, "structure": {"cell": {"a": 6.242, "b": 9.465, "c": 11.18, "alpha": 77.31, "beta": 85.37, "gamma": 76.37}, "sites": [["C", "2i", 0.018, 0.2526, 0.4197], ["C", "2i", 0.0324, 0.1638, 0.5501], ["C", "2i", 0.1084, 0.9352, 0.8513], ["C", "2i", 0.2096, 0.3777, 0.2541], ["C", "2i", 0.2315, 0.3488, 0.9319], ["C", "2i", 0.2994, 0.3677, 0.4616], ["C", "2i", 0.307, 0.2757, 0.5909], ["C", "2i", 0.3258, 0.47, 0.8837], ["C", "2i", 0.3303, 0.6928, 0.1737], ["C", "2i", 0.3583, 0.2084, 0.9261], ["C", "2i", 0.3943, 0.6856, 0.8207], ["C", "2i", 0.428, 0.812, 0.1265], ["C", "2i", 0.4574, 0.5529, 0.1669], ["H", "2i", -0.0182, 0.8939, 0.8168], ["H", "2i", 0.0265, 0.812, 0.6406], ["H", "2i", 0.0663, 0.3634, 0.9733], ["H", "2i", 0.0891, 0.4844, 0.2493], ["H", "2i", 0.1146, 0.6455, 0.5853], ["H", "2i", 0.0726, 0.0561, 0.8276], ["H", "2i", 0.1286, 0.857, 0.4153], ["H", "2i", 0.1193, 0.8944, 0.9501], ["H", "2i", 0.1516, 0.3164, 0.1959], ["H", "2i", 0.1515, 0.057, 0.5537], ["H", "2i", 0.1657, 0.7086, 0.2154], ["H", "2i", 0.1867, 0.4774, 0.4587], ["H", "2i", 0.2912, 0.1116, 0.9631], ["H", "2i", 0.3472, 0.3356, 0.6558], ["H", "2i", 0.3387, 0.9236, 0.1319], ["H", "2i", 0.4322, 0.1713, 0.5954], ["H", "2i", 0.4642, 0.386, 0.4326], ["O", "2i", 0.0982, 0.2425, 0.6303], ["N", "2i", 0.2296, 0.2894, 0.3779], ["N", "2i", 0.2372, 0.6203, 0.8742], ["N", "2i", 0.4163, 0.4124, 0.2054], ["S", "2i", 0.3713, 0.8763, 0.7768]], "relaxed_in": "r²SCAN+rVV10", "starting_structure": "a measured one from the Crystallography Open Database"}, "ground_state": {"method": "r²SCAN+rVV10", "program": "dft", "energy_above_hull_meV_per_atom": 192, "magnetic_order": "none"}, "notes_on_the_results": {"notes": ["By Löwdin's projections, N1's p orbital along the axis of Vzz holds 1.69 electrons, and the two across it 1.13 each on average; N2's p orbital along the axis of Vzz holds 1.56 electrons, and the two across it 1.20 each on average; N3's p orbital along the axis of Vzz holds 1.54 electrons, and the two across it 1.18 each on average. These counts move charge from anions to cations, so they compare only between sites with like neighbours, and to about 0.03 electron. In our tests such counts followed large changes of a gradient, but not always those of about 10%.", "Where the asymmetry is near 1, Vzz's sign and axis say little.", "The remaining notes are on the crystal's structure and ground state.", "Its volume ends 7% smaller than in the measured structure from which it began. The calculation leaves out thermal and zero-point expansion."]}, "run_times": {"this_property": ["r²SCAN+rVV10 single point with electric field gradients (70 atoms, 72 k-points): 20 s on 16 vCPUs (AMD EPYC).", "r²SCAN+rVV10 single point (70 atoms, 72 k-points): 44 s on 16 vCPUs (AMD EPYC).", "Together these used 17 vCPU-minutes."]}}